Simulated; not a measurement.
{"formula": "Sr2ScPt4Al3", "space_group": "P-4m2", "property": "Bader charges", "method": {"name": "r²SCAN, with Bader's analysis of the density", "program": "our DFT code", "known_error": "In our tests on over 100 crystals, our DFT code's and VASP's mean charges of an element differed by 0.01 e in the median, and by about 0.3 e at most, in perchlorates, where our DFT code's match a calculation with all the electrons."}, "notes": ["Sites are numbered by element in the order of the structure's list, and are given only where an element's atoms differ by 0.05 e or more.", "A Bader charge is not an oxidation state: in a salt it's usually smaller, and in an alloy it also counts how the atoms share the space.", "Our own script averages the atoms' charges, and gives any maximum of the density on a bond between two like atoms of a non-metal or metalloid to those atoms.", "Electrons between the atoms, as in an electride, count as an atom's unless the density has a maximum there.", "The values leave out spin–orbit coupling."], "structure": {"cell": {"a": 4.388, "c": 10.659}, "sites": [["Sr", "2g", 0, 0.5, 0.2641], ["Sc", "1a", 0, 0, 0], ["Pt", "1c", 0.5, 0.5, 0.5], ["Pt", "1d", 0, 0, 0.5], ["Pt", "2g", 0, 0.5, 0.8578], ["Al", "1b", 0.5, 0.5, 0], ["Al", "2g", 0, 0.5, 0.6161]], "relaxed_in": "r²SCAN", "starting_structure": "a calculated one from the Alexandria database"}, "values": {"mean_charges_e": {"Sr": 1.4, "Sc": 1.55, "Pt": -2.37, "Al": 1.71}, "charges_of_unlike_sites_e": {"Pt1": -1.95, "Pt2": -1.98, "Pt3": -2.78, "Al1": 1.45, "Al2": 1.84}, "mean_basin_volumes_Å3": {"Sr": 18.1, "Sc": 11.6, "Pt": 32.9, "Al": 8.6}}, "ground_state": {"method": "r²SCAN", "program": "our DFT code", "energy_above_hull_meV_per_atom": 33, "magnetic_order": "none"}, "run_times": {"this_property": ["Our DFT code, r²SCAN single point with Bader charges (10 atoms, 432 k-points): 43 s on 4 vCPUs (AMD EPYC)."]}}